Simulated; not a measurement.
{"formula": "CaMn3(P2O7)2", "space_group": "P2_1/c", "property": "dielectric response", "method": {"name": "r²SCAN+U (U = 1.7 eV on Mn) finite displacements for the vibrations and the Born charges, by forces and Berry phases, and HSE06 perturbation theory for the electronic permittivity, at 0 K, in its magnetic order", "program": "dft", "known_error": "In our tests of this method on magnetic insulators in which HSE06 gave a value, most of them with a U, the electronic permittivity was typically 5% from the measured one (12 crystals, whose mean errors reached 10%), and the static one typically 7% (15, many measured at room temperature, whose mean errors reached 21%)."}, "notes": ["Perturbation theory here doesn't take r²SCAN with spin, so the electronic permittivity is HSE06's, on the same structure.", "The indices and the reflectance, at normal incidence, hold well below the gap and above the vibrations, and the polarisability is by Clausius and Mossotti's relation. A single permittivity is a mean over directions, and the single index and the reflectance follow from the mean electronic permittivity. The principal indices are listed lowest first, and the birefringence is their spread.", "Tensors have x along a and y in the plane of a and b, and a Born tensor is that of the atom at its site's listed position, with a row for each direction of the field. An element's sites are numbered in the structure's order.", "The listed frequencies are harmonic, at Γ and transverse, with each degenerate set given once. Stability away from Γ wasn't calculated.", "The remaining notes are on the crystal's structure and ground state.", "In our tests on oxides of divalent Mn or Ni, the gap in r²SCAN with a U was mostly too narrow, by up to 1.8 eV.", "r²SCAN+U can choose the wrong magnetic order, or give one to a crystal that really has none."], "caution": "The crystal's structure or ground state is in some doubt; see the notes after the results.", "values": {"static_permittivity": 8.91, "electronic_permittivity": 2.8, "ionic_permittivity": 6.1, "refractive_index": 1.67, "principal_refractive_indices": [1.666, 1.674, 1.683], "birefringence": 0.017, "reflectance_below_the_gap": 0.064, "electronic_polarisability_Å3_per_formula_unit": 23.4, "static_permittivity_tensor": [[8.51, 0, -0.61], [0, 8.54, 0], [-0.61, 0, 9.67]], "electronic_permittivity_tensor": [[2.8, 0, -0.01], [0, 2.78, 0], [-0.01, 0, 2.83]], "born_charges_e": [{"site": "Ca", "mean": 2.59, "tensor": [[2.6, 0.01, -0.12], [-0.18, 2.62, -0.1], [0.07, -0.03, 2.56]]}, {"site": "Mn1", "mean": 2.42, "tensor": [[2.39, -0.04, -0.06], [0.24, 2.37, -0.07], [-0.04, 0.17, 2.49]]}, {"site": "Mn2", "mean": 2.48, "tensor": [[2.57, 0.11, 0.14], [0.06, 2.41, -0.03], [0.03, 0.02, 2.45]]}, {"site": "P1", "mean": 3.48, "tensor": [[3.53, -0.27, -0.08], [0.23, 3.29, 0.11], [0.13, 0.01, 3.61]]}, {"site": "P2", "mean": 3.6, "tensor": [[3.37, -0.04, -0.07], [0.25, 3.64, -0.04], [-0.23, -0.02, 3.8]]}, {"site": "O1", "mean": -1.64, "tensor": [[-2.2, 0.43, -0.18], [0.33, -1.19, 0.18], [-0.28, 0.21, -1.52]]}, {"site": "O2", "mean": -1.63, "tensor": [[-1.46, 0, 0.32], [-0.23, -1.7, 0.5], [0.39, 0.46, -1.73]]}, {"site": "O3", "mean": -1.84, "tensor": [[-2.25, -1.11, 0.05], [-1.07, -2.17, 0.1], [0.05, 0.14, -1.1]]}, {"site": "O4", "mean": -1.8, "tensor": [[-1.51, 0.02, -0.29], [-0.12, -1.52, -0.38], [-0.47, -0.31, -2.38]]}, {"site": "O5", "mean": -1.71, "tensor": [[-1.52, 0, 0.03], [-0.03, -2.07, -0.71], [0.03, -0.59, -1.52]]}, {"site": "O6", "mean": -1.72, "tensor": [[-1.91, 0.31, 0.43], [0.13, -1.7, -0.42], [0.49, -0.47, -1.53]]}, {"site": "O7", "mean": -1.73, "tensor": [[-1.11, -0.15, -0.27], [-0.21, -1.46, -0.11], [-0.16, 0.08, -2.6]]}], "infrared_active_frequencies_cm-1": [82, 82, 110, 111, 114, 117, 128, 128, 129, 132, 138, 149, 152, 158, 161, 165, 177, 188, 192, 198, 198, 210, 216, 218, 223, 229, 241, 250, 254, 268, 279, 284, 288, 348, 366, 369, 373, 380, 386, 446, 460, 461, 485, 506, 511, 526, 532, 548, 558, 561, 567, 589, 606, 717, 729, 931, 936, 1000, 1003, 1028, 1033, 1065, 1066, 1088, 1090, 1123, 1129, 1163, 1175], "permittivity_that_each_adds": [0.17, 0.05, 0.13, 0.04, 0.07, 0.08, 0.0, 0.14, 0.23, 0.07, 0.26, 0.25, 0.3, 0.29, 0.31, 0.01, 0.12, 0.12, 0.06, 0.47, 0.02, 0.07, 0.14, 0.04, 0.49, 0.24, 0.04, 0.48, 0.02, 0.04, 0.01, 0.11, 0.12, 0.01, 0.0, 0.01, 0.0, 0.0, 0.02, 0.02, 0.0, 0.02, 0.01, 0.0, 0.02, 0.04, 0.01, 0.12, 0.05, 0.14, 0.03, 0.0, 0.01, 0.0, 0.01, 0.07, 0.08, 0.09, 0.0, 0.01, 0.02, 0.02, 0.05, 0.07, 0.04, 0.01, 0.04, 0.03, 0.05], "other_optical_frequencies_cm-1": [88, 107, 113, 121, 130, 137, 147, 148, 160, 169, 179, 187, 192, 197, 211, 218, 219, 226, 241, 244, 250, 250, 269, 274, 348, 360, 362, 367, 370, 395, 440, 460, 460, 467, 502, 504, 523, 533, 546, 551, 573, 576, 597, 603, 718, 731, 924, 926, 1015, 1021, 1034, 1042, 1057, 1071, 1096, 1126, 1131, 1141, 1168, 1214], "highest_polar_longitudinal_frequency_cm-1": 1230}, "structure": {"cell": {"a": 7.589, "b": 7.719, "c": 9.598, "beta": 111.56}, "sites": [["Ca", "2a", 0, 0, 0], ["Mn", "2b", 0.5, 0, 0], ["Mn", "4e", 0.3071, 0.1198, 0.4682], ["P", "4e", 0.1002, 0.0705, 0.706], ["P", "4e", 0.3707, 0.7054, 0.1898], ["O", "4e", 0.097, 0.5297, 0.799], ["O", "4e", 0.119, 0.1992, 0.5934], ["O", "4e", 0.1735, 0.6142, 0.1724], ["O", "4e", 0.2257, 0.1188, 0.8685], ["O", "4e", 0.3149, 0.6246, 0.6062], ["O", "4e", 0.4655, 0.5845, 0.113], ["O", "4e", 0.4802, 0.7173, 0.3573]], "relaxed_in": "r²SCAN+U (U = 1.7 eV on Mn)", "starting_structure": "a calculated one from the Materials Project"}, "ground_state": {"method": "r²SCAN+U", "program": "dft", "energy_above_hull_meV_per_atom": 10, "magnetic_order": "ferrimagnetic", "kind_of_order_is_decided_in_this_method": false}, "notes_on_the_results": {"notes": ["Of the 6.10 that the ions add to the mean permittivity, 0.49 comes from the vibration at 223 cm⁻¹ (kinetic energy 74% Mn and 20% O). The lowest vibration that adds 0.1 or more is at 82 cm⁻¹ (53% O, 25% Ca and 17% Mn), and adds 0.17. The polar vibrations' mean frequency, weighted by what each adds and taken over inverse squares, is 174 cm⁻¹.", "The lowest optical vibration's kinetic energy is 53% O, 25% Ca and 17% Mn, and the highest one's 56% O and 44% P.", "The structure's symmetry forbids piezoelectricity.", "For comparison, the crystal was relaxed again and calculated wholly in PBEsol, with a U of 3.9 eV on Mn. Its volume there is 0.1% larger. Its gap on the k-mesh is then 3.93 eV. That gives a mean electronic permittivity of 3.07 and a static one of 10.0, with the lowest vibration at 77 cm⁻¹. That relaxation, and any run in PBEsol with phonons or Berry phases, count in this record's times, but not in its values.", "The remaining notes are on the crystal's structure and ground state.", "The magnetic order is undecided, since the lowest states are too close to rank with confidence.", "The gap depends on the order: in r²SCAN+U and on the same k-points, another state, with opposed spins and no net moment, has a gap that is 0.08 eV wider."]}, "run_times": {"this_property": ["r²SCAN+U finite-difference Γ-point phonons with their ground state (44 atoms, 3×3×3 k-mesh, spin-polarised): 22 min on 16 vCPUs (AMD EPYC).", "r²SCAN+U single point with Berry-phase polarisation, 67 runs (44 atoms, 3×3×3 k-mesh, spin-polarised): 13 s to 1.7 min each on 16 vCPUs, summing to 39 min.", "HSE06 single point (44 atoms, 6 k-points, spin-polarised): 34 s on 16 vCPUs (AMD EPYC).", "HSE06 DFPT permittivity and Born charges with their ground state (44 atoms, 6 k-points, further k-points of its own for the field's response, spin-polarised): 26 min on 32 vCPUs (Intel Xeon).", "PBEsol+U single point, 2 runs (44 atoms, spin-polarised): 10 s (3×3×3 k-mesh) and 33 s (80 k-points) on 16 vCPUs (AMD EPYC).", "PBEsol+U relaxation (44 atoms, 3×3×3 k-mesh, spin-polarised, 5 steps): 18 s on 16 vCPUs (AMD EPYC).", "PBEsol+U single point with band energies, 2 runs (44 atoms, 80 k-points, spin-polarised): 30 s (bands at 28 k-points) and 2.5 min (bands at 76 k-points) on 16 vCPUs.", "PBEsol+U DFPT Γ-point phonons, permittivity and Born charges with their ground state (44 atoms, 3×3×3 k-mesh, further k-points of its own for the field's response, spin-polarised): 4.6 min on 16 vCPUs (AMD EPYC).", "Together these used 33 vCPU-hours."]}}